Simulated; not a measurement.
{"formula": "Sr2CaPt4Zn3", "space_group": "P-4m2", "property": "optical response and colour of a metal", "method": {"name": "r²SCAN", "program": "dft", "known_error": "In our tests on 21 metals, its reflectance near 633 nm missed the measured one by 4 percentage points in the median, but by 19 to 28 in copper, TiN and AuAl₂, and in an earlier test by 38 in VN."}, "notes": ["The spectrum is that of independent particles, without local fields or spin–orbit coupling. The free electrons' damping isn't calculated, but taken as 0.1 eV. The transitions between bands are smeared by 0.1 eV, and their lifetimes, which would smooth peaks and dips, are left out.", "A reflectance is a flat surface's at normal incidence, and the colour is that of its mirror reflection in daylight. They and ε are means over polarisations. The film is free-standing and has that mean ε, and the sunlight is AM1.5G. The sphere is far smaller than the wavelength, and a value for a range is a mean over photon energy.", "The lowest plasmon is taken as the first energy at which ε₁ rises through zero with an ε₂ under 2, or under 5 if that zero is sharp. The strongest peak of energy loss can lie far higher. Over 8 eV ε₁ often grazes zero, so the plasmon can be many eV wide, and another zero could have counted. Its energy hasn't been tested against measurement."], "structure": {"cell": {"a": 4.311, "c": 11.243}, "sites": [["Sr", "2g", 0, 0.5, 0.2732], ["Ca", "1a", 0, 0, 0], ["Pt", "1c", 0.5, 0.5, 0.5], ["Pt", "1d", 0, 0, 0.5], ["Pt", "2g", 0, 0.5, 0.8449], ["Zn", "1b", 0.5, 0.5, 0], ["Zn", "2g", 0, 0.5, 0.6195]], "relaxed_in": "r²SCAN", "starting_structure": "a calculated one from the Alexandria database"}, "values": {"unscreened_plasma_energy_of_free_electrons_eV": 3.77, "least_unscreened_plasma_energy_over_polarisations_eV": 3.69, "polarisation_of_plasmon_and_onset": "none, as they are those of the mean ε", "lowest_plasmon_eV": 10.94, "interband_onset_eV": null, "reflectance_percent": {"450 nm": 42, "550 nm": 54, "633 nm": 55, "650 nm": 56}, "permittivity_at_633_nm": {"ε1": -3.2, "ε2": 15}, "interband_ε2": {"0.5 eV": 48, "0.75 eV": 52, "1 eV": 30, "1.25 eV": 22, "1.5 eV": 21, "2 eV": 15, "3 eV": 10, "5 eV": 5.3}, "plasmonic_quality_−ε1/ε2_at_633_nm": 0.21, "colour_CIELAB": {"L*": 78, "a*": -1, "b*": 11, "C*": 11}, "sunlight_absorbed_by_an_opaque_piece_percent": 42, "daylight_through_a_10_nm_film_percent": 34, "width_of_hyperbolic_range_eV": 0.0, "absorption_of_a_small_sphere_in_water_um2_per_um3": {"400 to 700 nm": 23, "700 to 1350 nm": 6.1}, "mean_interband_ε2_from_800_to_2500_nm": 34}, "ground_state": {"method": "r²SCAN", "program": "dft", "energy_above_hull_meV_per_atom": 77, "magnetic_order": "none"}, "notes_on_the_results": {"notes": ["The free electrons' plasma energy is 3.77 eV (3.7 across c and 3.9 along c). The mean ε₁ first rises through zero at 7.02 eV, but with an ε₂ of 2.4 that is too damped to count as a plasmon. With such a loss a zero counts only if its width is under a fifth of its energy, and this one's width is 2.89 eV. The lowest zero that is sharp, or has little loss, is the plasmon at 10.94 eV.", "The mean ε₂ of the transitions between bands is already over 1 at 0.3 eV, the lowest energy that is looked at, so no onset is given. A clear window, in which it stays under 1 just above the plasmon, is looked for only where the plasmon lies under 5 eV.", "At 633 nm, by axis, ε is −0.77 + 17i across c and −8.0 + 11i along c. Depending on the polarisation, it reflects 52% across c and 63% along c, a contrast of 11 points.", "The absorption of a small sphere of it in water has no strong, clear peak between 0.5 and 5 eV, but rises to 93 μm² per μm³ by 5 eV. The sphere's plasmon needs ε₁ near −3.5 and a small ε₂.", "From 2.67 eV to 3.14 eV, ε₁ is negative for one polarisation and positive for another, and that is the widest of several such stretches. But to count as hyperbolic it has to be larger in size than ε₂ in both, and no such range is 0.05 eV wide. Within that stretch it comes nearest at 2.76 eV, where ε is −1.6 + 11i across c and 1.1 + 7.0i along c.", "The remaining notes are on the crystal's structure and ground state.", "Spin–orbit coupling takes the ground state's density of states at the Fermi level from 0.40 to 0.32 per eV per atom."]}, "run_times": {"this_property": ["r²SCAN single point with independent-particle optics (10 atoms, 294 k-points, 147-point k-mesh for the optics, 166 bands, k·p interpolation between the k-points): 2.1 min on 4 vCPUs (Intel Xeon)."]}}